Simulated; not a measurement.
{"formula": "ZrSe3", "space_group": "P2_1/m", "property": "relaxed structure and ground state", "method": {"name": "PBE", "program": "VASP 6.6.1", "in_general": "The crystal is relaxed with density functional theory in VASP, a plane-wave PAW code, using PBE, a GGA functional, with spin. DFT starts from a learned potential's guess (PET-MAD or PET-OMat) where that lies near the starting structure, and from the starting structure too where the guess goes far. A few collinear magnetic orders are tried wherever a moment survives, and the relaxation keeps the starting symmetry unless such an order lowers it. All this is at 0 K, for perfectly ordered crystals, without zero-point energy, spin–orbit coupling, a Hubbard U or long-range dispersion forces. VASP gives the energies, forces and stresses, and our own optimiser moves the atoms and the cell, with the stress corrected for the finite cutoff."}, "structure": {"cell": {"a": 5.482, "b": 3.781, "c": 10.33, "beta": 96.9}, "sites": [["Zr", "2e", 0.2172, 0.25, 0.3553], ["Se", "2e", 0.0354, 0.25, 0.8038], ["Se", "2e", 0.6017, 0.25, 0.8034], ["Se", "2e", 0.7387, 0.25, 0.4498]], "relaxed_in": "PBE", "starting_structure": "a measured one from the Crystallography Open Database", "before_relaxation": {"space_group": "P2_1/m", "cell": {"a": 5.41, "b": 3.77, "c": 9.45, "beta": 97.5}, "sites": [["Zr", "2e", 0.215, 0.25, 0.343], ["Se", "2e", 0.045, 0.25, 0.825], ["Se", "2e", 0.612, 0.25, 0.831], ["Se", "2e", 0.736, 0.25, 0.447]]}}, "values": {"volume_Å3_per_atom": 26.57, "density_g_per_cm3": 5.13, "formation_energy_eV_per_atom": -1.07, "band_gap_eV": 0.43, "least_direct_gap_eV": 0.62, "magnetic_order": "none"}, "measured": ["Measured at an unlisted temperature: a = 5.410 Å, b = 3.770 Å, c = 9.450 Å and β = 97.50° (Naturwissenschaften 45, 416, 1958; COD 1538873). The relaxed volume is 11.2% larger. In the measured cell, the relaxed fractional coordinates put every atom within 0.26 Å of its measured place."], "notes_on_the_results": {"notes": ["Relaxed ZrSe₃: space group P2_1/m, 8 atoms in the primitive cell, 26.57 Å³ per atom, 5.13 g/cm³", "Neighbours: Zr has 8 Se at 2.75 to 2.91 Å. Se1 has 1 Se at 2.38 Å and 2 Zr at 2.77 Å. Se2 has 1 Se at 2.38 Å and 2 Zr at 2.76 Å. Se3 has 4 Zr (2 at 2.75 and 2 at 2.91 Å). The shortest Zr–Zr distance is 3.78 Å.", "The strongest bonds, judged by their lengths, form layers, and the shortest contact between those is Se–Se at 4.53 Å.", "Formation energy: −1.070 eV per atom, from hcp Zr (space group P6_3/mmc) and trigonal Se (space group P3_121).", "Magnetism: no moments survive from a start with parallel spins.", "Band gap (PBE): 0.43 eV, indirect, from Γ to the zone-boundary point k = (0.5, 0, −0.5). The least direct gap is 0.62 eV, at the zone-boundary point k = (0, 0, 0.5). Here k is in the reciprocal axes of the conventional cell."]}, "run_times": {"this_calculation": ["VASP, PBE single point, 2 runs (8 atoms): 22 s (24 k-points, spin-polarised, light settings) and 51 s (96 k-points) on 16 vCPUs.", "The learned potential PET-OMat, finite-difference Hessian to precondition DFT's relaxation, 2 runs (8 atoms): 12 to 13 s each on 4 vCPUs (AMD EPYC).", "VASP, PBE relaxation, 2 runs (8 atoms): 83 s (96 k-points, 3 steps) and 2.4 min (48 k-points, 7 steps) on 16 vCPUs (Intel Xeon).", "VASP, PBE single point with band energies (8 atoms, 96 k-points, bands at 222 k-points): 2.1 min on 16 vCPUs (AMD EPYC).", "Together these used 1.9 vCPU-hours."]}}